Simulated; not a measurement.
{"formula": "MoMnPt2", "space_group": "P4/mmm", "property": "magnetic moments under pressure", "method": {"name": "r²SCAN, from cells of slightly less and more volume with the shape and atoms relaxed, at 0 K", "program": "dft", "known_error": "In our tests of r²SCAN on three strongly magnetic metals, the net moment's fall with pressure was within 12% of the measured one in two of them, but three times too small in YFe₂, and in 29 crystals whose d ln m/d ln V was 1 or more, another meta-GGA found no magnetic order in half, and typically differed by a factor of two in the rest."}, "notes": ["The values leave out spin–orbit coupling.", "The remaining notes are on the crystal's structure and ground state.", "r²SCAN can give a metal moments that are too large, or that the real one lacks, and can choose the wrong order."], "structure": {"cell": {"a": 2.765, "c": 7.82}, "sites": [["Mo", "1a", 0, 0, 0], ["Mn", "1b", 0, 0, 0.5], ["Pt", "2h", 0.5, 0.5, 0.2537]], "relaxed_in": "r²SCAN", "starting_structure": "a calculated one from the Alexandria database"}, "values": {"log_moment_slope_with_log_volume": 0.92, "hydrostatic_bulk_modulus_GPa": 220}, "ground_state": {"method": "r²SCAN", "program": "dft", "energy_above_hull_meV_per_atom": 40, "magnetic_order": "antiferromagnetic"}, "notes_on_the_results": {"notes": ["With 2% less and more volume (steps of 0.02 in ln V), and the shape and atoms relaxed, in the same magnetic order, the pressure changes by +4.62 and −4.18 GPa, which is a bulk modulus of 220 GPa. Each 1% of volume changes a by 0.35% and c by 0.31%.", "The integral of the spin density's size, which is 1.34 μB per atom, changes by −1.84% when squeezed and by +1.83% when stretched, so d ln m/d ln V is 0.92."]}, "run_times": {"this_property": ["r²SCAN relaxation in a fixed cell, 5 runs (8 atoms, 810 k-points, spin-polarised): from 10 s to 25 s (both of those: 3 steps) on 16 vCPUs, summing to 85 s."]}}